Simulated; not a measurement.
{"formula": "GaMo4S8", "space_group": "F-43m", "property": "relaxed structure and ground state", "method": {"name": "PBE+U (U = 4.38 eV on Mo)", "program": "dft", "in_general": "The crystal is relaxed with density functional theory in a plane-wave PAW code, using PBE+U, with spin. That is PBE, a GGA functional, with Dudarev's U of 2.4 eV on V, 2.8 eV on Cr, 3.9 eV on Mn, 3.5 eV on Fe, 3.32 eV on Co, 6.2 eV on Ni, 4.38 eV on Mo and 6.2 eV on W. DFT starts from a learned potential's guess (PET-MAD or PET-OMat) where that lies near the starting structure, and from the starting structure too where the guess goes far. A few collinear magnetic orders are tried wherever a moment survives, and the relaxation keeps the starting symmetry unless such an order, or an order of the orbitals, lowers it. All this is at 0 K, for perfectly ordered crystals, without zero-point energy, spin–orbit coupling or long-range dispersion forces. Each U acts on the metal's d orbitals, made orthogonal to its neighbours' orbitals. The values are those that Wang et al. use (2021, Sci. Rep. 11, 15496), but we refitted V's, Cr's and Fe's to measured enthalpies, since theirs act on other orbitals and are too strong on these. With a U the d electrons can settle in several states. So where a magnetic ion's electrons have a choice of orbitals, or a magnet has little or no gap, the DFT code searches for the lowest state within the cell. Where its orbitals have less symmetry than the crystal, the atoms are free to follow.", "caveats": ["The U was chosen for oxides and halides, and favours moments. In our tests of r²SCAN+U the alloy FeAl, which has no magnetic order, got 2.7 μB on Fe."]}, "notes": ["The U was chosen for oxides and halides, and favours moments. In our tests of r²SCAN+U the alloy FeAl, which has no magnetic order, got 2.7 μB on Fe."], "values": {"volume_Å3_per_atom": 21.39, "density_g_per_cm3": 4.24, "band_gap_eV": 0.0, "magnetic_order": "ferrimagnetic", "net_spin_moment_μB_per_formula_unit": 5.0, "largest_atomic_spin_moment_μB": 2.07}, "structure": {"cell": {"a": 10.361}, "sites": [["Ga", "4a", 0, 0, 0], ["Mo", "16e", 0.3813, 0.3813, 0.3813], ["S", "16e", 0.1305, 0.1305, 0.1305], ["S", "16e", 0.6203, 0.6203, 0.6203]], "relaxed_in": "PBE+U (U = 4.38 eV on Mo)", "starting_structure": "a measured one from the Crystallography Open Database", "before_relaxation": {"space_group": "F-43m", "cell": {"a": 9.74}, "sites": [["Ga", "4a", 0, 0, 0], ["Mo", "16e", 0.3974, 0.3974, 0.3974], ["S", "16e", 0.135, 0.135, 0.135], ["S", "16e", 0.6343, 0.6343, 0.6343]]}}, "measured": ["Measured at an unlisted temperature: a = 9.740 Å (Journal of Solid State Chemistry, 1984; COD 1008242). The relaxed volume is 20.4% larger. In the measured cell, the relaxed fractional coordinates put every atom within 0.28 Å of its measured place. One Mo atom's 3 nearest Mo in the measured crystal lie at a mean of 2.83 Å, and in the relaxed one the same atoms lie at a mean of 3.48 Å. One Ga atom's 4 nearest S in the measured crystal lie at a mean of 2.28 Å, and in the relaxed one the same atoms lie at a mean of 2.34 Å. Either the calculation or the measurement may be at fault, since published coordinates are often much less sure than the cell."], "notes_on_the_results": {"notes": ["Relaxed GaMo₄S₈: space group F-43m, 13 atoms in the primitive cell, 21.39 Å³ per atom, 4.24 g/cm³", "Neighbours: Ga has 4 S at 2.34 Å [GaS₄ tetrahedron]. Mo has 6 S (3 at 2.48 and 3 at 2.60 Å) [MoS₆ octahedron, angles 84 to 92°]. S1 has 1 Ga at 2.34 Å and 3 Mo at 2.60 Å. S2 has 3 Mo at 2.48 Å. The shortest Mo–Mo distance is 3.48 Å.", "Formation energy: not given, since in PBE+U it is measured from an energy of Mo fitted to oxides and halides, which may not hold here. In our tests in r²SCAN+U such fitted energies put FeS₂, MoS₂, VN, WC and NiAl 0.3 to 0.6 eV per atom above their measured enthalpies.", "Energy above competing phases: not given, for the same reason.", "Magnetism: ferrimagnetic, with a net moment of 5.00 μB per formula unit (μ₀M = 0.210 T). Spins are opposed in half of the Mo–Mo pairs at 3.48 Å and in half at 3.85 Å. The moments within atomic spheres, whose radii are about 0.4 of each atom's shortest bond and so grow with it, are Mo 2.06 and −2.07; S1 −0.05; S2 −0.09 and −0.12 μB.", "This is the lowest state found from 17 collinear starts. On the structure relaxed from parallel spins, rougher runs with fewer k-points give the states these energies in meV per Mo, by the share of Mo–Mo pairs that are opposed: this order (half at 3.46 Å, half at 3.53 Å and half at 3.82 Å), −8.6; all at 3.46 Å, none at 3.53 Å and half at 3.82 Å, −5.3; none at 3.46 Å, none at 3.53 Å and all at 3.82 Å, −0.6; all at 3.46 Å, none at 3.53 Å and all at 3.82 Å, 0. With each relaxed and with the full k-points, this state lies 38 meV per Mo below the state that parallel spins led to. Some spins of a parallel start turned over by themselves, so there is no relaxed parallel state to compare with. The list leaves out further states, from +1.5 up.", "This order strains the crystal by up to 2.4% and shifts atoms by up to 0.05 Å, which is averaged out in the structure above. Before that averaging, 3/4 of Mo has 6 S at 2.46 to 2.61 Å and 1/4 has 6 S (3 at 2.51 and 3 at 2.60 Å).", "Occupations of the d shells' natural orbitals, out of 1 for each spin, with U = 4.38 eV on Mo: Mo, majority 0.98, 0.97, 0.92, 0.48, 0.46 and minority 0.35, 0.33, 0.10, 0.09 × 2.", "These electrons may settle in several states, and this is the lowest that a search found in this cell. A run that starts from free atoms' orbitals, with high parallel spins, ends instead in another metallic state with moments of 0.2 μB. That lies 58 meV per atom above the lowest state that a search of the orbitals finds, with both on a starting guess that a learned potential had relaxed and DFT hadn't.", "Band gap (PBE+U): none, so it is a metal. Its Fermi level lies about 0.4 eV below a gap of about 0.7 eV, with 1 hole between them for every 13 atoms. The density of states at the Fermi level, averaged over about 0.1 eV, is 0.19 per eV per atom. Its spin polarisation is 100%, in favour of the majority spin. It is a half-metal: the minority spin has a gap of 1.37 eV, with the Fermi level 0.25 eV above the gap's lower edge."], "on_the_method": {"caveats": ["Formation energy: not given, since in PBE+U it is measured from an energy of Mo fitted to oxides and halides, which may not hold here. In our tests in r²SCAN+U such fitted energies put FeS₂, MoS₂, VN, WC and NiAl 0.3 to 0.6 eV per atom above their measured enthalpies."]}}, "run_times": {"this_calculation": ["PBE+U single point, 9 runs (13 atoms, spin-polarised): from 8 s to 3.1 min (both of those: 4×4×4 k-mesh) on 4 vCPUs (AMD EPYC), summing to 13 min.", "PBE+U single point, 2 runs (spin-polarised, light settings): 16 s (13 atoms, 5×5×5 k-mesh) and 2.8 min (26 atoms, 108 k-points) on 16 vCPUs.", "PBE+U search for the lowest filling of the orbitals, 4 runs (13 atoms, spin-polarised, light settings): from 6 s (2×2×2 k-mesh) to 2.2 min (16 k-points) on 4 vCPUs (AMD EPYC), summing to 3.0 min.", "PBE+U relaxation, 10 runs (spin-polarised): from 15 s (13 atoms, 5×5×5 k-mesh, 2 steps) to 3.1 min (26 atoms, 72 k-points, 8 steps) on 16 vCPUs, summing to 8.2 min.", "PBE+U single point, 24 runs (13 atoms): from 8 s (45 k-points, spin-polarised) to 25 s (36 k-points, spin-polarised) on 4 vCPUs (AMD EPYC), summing to 6.2 min.", "PBE+U single point, 13 runs (spin-polarised): from 15 s (26 atoms, 64 k-points, light settings) to 74 s (26 atoms, 108 k-points, light settings) on 16 vCPUs, summing to 5.9 min.", "PBE+U single point with band energies, 3 runs (13 atoms, 7×7×7 k-mesh, spin-polarised): from 14 s (bands at 15 k-points) to 24 s (bands at 101 k-points) on 16 vCPUs (AMD EPYC), summing to 55 s.", "Together these used 6.3 vCPU-hours."]}}